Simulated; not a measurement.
{"formula": "Ag2MnGeSe4", "space_group": "Pmn2_1", "property": "electronic permittivity and Born charges", "method": {"name": "HSE06 perturbation theory, with the ions held, on the structure from r²SCAN+rVV10, in its magnetic order and averaged over that order's domains", "program": "dft", "known_error": "In our tests of HSE06 on 15 magnetic insulators, beside four in which it gave no value or didn't finish, the electronic permittivity was typically 6% from the measured one, and no crystal's mean error was much over 10%, except in two compounds of Eu, whose values were 20 and 51% too high."}, "notes": ["The indices and the reflectance, at normal incidence, hold well below the gap and above the vibrations, and the polarisability is by Clausius and Mossotti's relation. A single permittivity is a mean over directions, and the single index and the reflectance follow from the mean electronic permittivity. The principal indices are listed lowest first, and the birefringence is their spread.", "Tensors have x along a and y in the plane of a and b, and a Born tensor is that of the atom at its site's listed position, with a row for each direction of the field. An element's sites are numbered in the structure's order.", "The structure's stability wasn't tested in HSE06.", "The remaining notes are on the crystal's structure and ground state.", "Without a U, the gap in r²SCAN+rVV10 of a compound with moments on an open d shell can be several times too narrow.", "r²SCAN+rVV10 can choose the wrong magnetic order, or give one to a crystal that really has none."], "caution": "Some of these results are doubtful; see the notes after them.", "structure": {"cell": {"a": 7.997, "b": 7.3, "c": 6.848}, "sites": [["Ag", "4b", 0.2604, 0.1837, 0], ["Mn", "2a", 0, 0.6494, 0.0327], ["Ge", "2a", 0, 0.3285, 0.5226], ["Se", "2a", 0, 0.3347, 0.1767], ["Se", "2a", 0, 0.6238, 0.6628], ["Se", "4b", 0.2417, 0.1625, 0.6229]], "relaxed_in": "r²SCAN+rVV10", "starting_structure": "a calculated one from the Materials Project"}, "values": {"electronic_permittivity": 6.69, "refractive_index": 2.59, "principal_refractive_indices": [2.535, 2.583, 2.639], "birefringence": 0.104, "reflectance_below_the_gap": 0.196, "electronic_polarisability_Å3_per_formula_unit": 31.2, "electronic_permittivity_tensor": [[6.43, 0, 0], [0, 6.67, 0], [0, 0, 6.96]], "born_charges_e": [{"site": "Ag", "mean": 1.09, "tensor": [[0.94, 0.01, 0.01], [0.05, 1.21, 0.04], [-0.03, 0.01, 1.11]]}, {"site": "Mn", "mean": 2.0, "tensor": [[2.2, 0, 0], [0, 1.68, 0.18], [0, -0.33, 2.14]]}, {"site": "Ge", "mean": 2.65, "tensor": [[2.76, 0, 0], [0, 2.31, 0.11], [0, -0.08, 2.89]]}, {"site": "Se1", "mean": -1.68, "tensor": [[-1.1, 0, 0], [0, -1.53, 0.25], [0, 0.51, -2.4]]}, {"site": "Se2", "mean": -1.72, "tensor": [[-1.04, 0, 0], [0, -2.0, -0.55], [0, -0.36, -2.11]]}, {"site": "Se3", "mean": -1.72, "tensor": [[-2.35, 0.12, -0.08], [0.13, -1.44, 0.18], [-0.22, 0.08, -1.37]]}]}, "ground_state": {"method": "r²SCAN+rVV10", "program": "dft", "energy_above_hull_meV_per_atom": 21, "magnetic_order": "antiferromagnetic"}, "notes_on_the_results": {"notes": ["Those differ slightly, which adds to the error of any difference between the runs, and can by itself fail a check.", "The field's first k-mesh was too coarse, so HSE06's response is from a finer one.", "Where the gap without exact exchange is narrow or closed, as it is here, HSE06's electronic permittivity can be far off."]}, "run_times": {"this_property": ["HSE06 single point (32 atoms, 12 k-points, spin-polarised): 2.3 min on 16 vCPUs (AMD EPYC 9R45).", "HSE06 DFPT permittivity and Born charges with their ground state (32 atoms, 12 k-points, spin-polarised): 5.9 h on 32 vCPUs (AMD EPYC).", "PBEsol+U single point, 2 runs (32 atoms, 16 k-points, spin-polarised): 31 to 33 s each on 4 vCPUs.", "PBEsol+U search for the lowest filling of the orbitals (32 atoms, 4 k-points, spin-polarised, light settings): 21 s on 4 vCPUs (AMD EPYC 9R45).", "PBEsol+U single point (32 atoms, 54 k-points, spin-polarised): 90 s on 4 vCPUs (Intel Xeon 6975P-C).", "PBEsol+U single point with band energies (32 atoms, 54 k-points, bands at 68 k-points, spin-polarised): 2.5 min on 16 vCPUs (AMD EPYC).", "PBEsol+U single point with band energies (32 atoms, 54 k-points, bands at 5 k-points, spin-polarised): 3.7 min on 4 vCPUs (Intel Xeon Platinum 8375C).", "HSE06 DFPT permittivity and Born charges with their ground state (32 atoms, 54 k-points, further k-points of its own for the field's response, spin-polarised): 6.4 h on 32 vCPUs (Intel Xeon).", "Together these used 397 vCPU-hours."]}}